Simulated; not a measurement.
{"material": "amorphous SiO₂/largely crystalline HfO₂ with an oxide layer of 75% Al and 25% Ca", "family": "dipole layers between amorphous silica and largely crystalline hafnia", "design": {"dopant": "Ca", "codopant": "Al", "share": 75}, "added_cations_1e14_per_cm2": {"Al": 5.44, "Ca": 1.81}, "method": "Learned potentials made this structure. NEP89 quenched the two films, and PET-MAD relaxed them, and then, with every mass set to 25 u, melted the middle of the stack at 5000 K, held it at 3200 K for 4.5 ps, cooled it to 1400 K in 9 ps and then to 100 K, and relaxed it. r²SCAN at 500 eV (PAW, Γ point, dipole correction) then relaxed it for up to 12 steps, towards 0.12 eV/Å. Atoms tagged 0 stayed where the potentials put them, and those tagged 2 moved as one body. The undoped stacks' and crystalline oxides' values were calculated beforehand in the DFT code, with the same PAW files. A threshold shift is the vacuum step of a blank, which is the same stack with a layer of HfO₂, less this stack's.", "check_against_measurements": "This method missed its check: for six elements, differences between mean shifts were 0.32 V off, where 0.25 was allowed and predicting no change gives 0.44. That supports a large change's direction, and not its size. The other quantities are unchecked. Measured with Al alone, in other stacks: +40 mV for each 10¹⁴/cm² (Suarez-Segovia et al., IEEE Electron Device Letters), and +0.12 V for 0.56 nm of its oxide (Zheng et al., IEEE Transactions on Electron Devices, 2022). No measured shift was compared for Ca.", "limits": "There is no silicon channel, gate metal or fixed charge, and the layer was put at the interface by hand. The potentials have no explicit long-range electrostatics. PET-MAD's energies favour large dipoles more than r²SCAN's do, so it probably exaggerates differences between layers. The slab's free faces can set its gap. The melt's height is fixed by an assumed volume for each oxide, which the added thickness mostly repeats.", "note": "This is one small glass. Its step scatters from glass to glass by 0.6 to 1.2 V, depending on the layer, so only the mean of many is a prediction. A state's shares are as the DFT code divides it among the atoms, and another division would give other shares.", "zero_of_the_shifts": "The blank only adds HfO₂ to HfO₂, which should shift nothing, yet its vacuum step lies 0.26 ± 0.05 V from that of the stack with no layer, for an unknown cause. So the zero of these shifts is unsure by about that much, and those from the blank were mostly more negative than the measured ones. This layer's mean shift is negative from the blank and positive from the stack with no layer, so the calculation doesn't show which way it moves a threshold.", "threshold_shift_of_all_cells_V": {"mean": -0.211, "standard_error": 0.076, "cells": 126, "mean_from_the_stack_with_no_layer": 0.06}, "r2SCAN": {"vacuum_step_hafnia_less_silica_eV": -0.834, "slab_gap_eV": 4.443, "highest_filled_state_shares": {"O": 0.95, "Si": 0.0, "Hf": 0.04, "Al": 0.0, "Ca": 0.0}, "lowest_empty_state_shares": {"O": 0.41, "Si": 0.0, "Hf": 0.59, "Al": 0.0, "Ca": 0.0}, "threshold_shift_V": -0.943, "largest_force_left_eV_per_angstrom": 0.074, "dopants": {"Al": {"effective_coordination_number": 4.51, "oxygen_bond_angstrom": 1.806, "share_of_its_oxygens_on_Si": 0.3, "share_of_its_oxygens_on_Hf": 0.7}, "Ca": {"effective_coordination_number": 3.97, "oxygen_bond_angstrom": 2.307, "share_of_its_oxygens_on_Si": 0.67, "share_of_its_oxygens_on_Hf": 0.56}}, "Si_O_Si_bridges": 42, "oxygens_on_one_Si": 12, "O_O_bonds": 0}, "structure_from_the_learned_potentials": {"cell_angstrom": [10.5, 10.5, 29.0], "elements": "O O Si O Si Si Si O O O O Si O O O O O O O Si O Si O Si O Si Si O O Si O Si O O O O O Si O O Si O Si Si O O Si O O O O Si Si O O O Si O Si O O O O O O O O Si O Si Si O O O O O Hf O O Hf Hf Hf O O Hf O O O O O Hf O O Hf Hf Hf Hf O O O O O Hf O Hf O O O Hf O O O O O O O Hf Hf Hf Hf Hf O Hf Hf O O O O O O Hf O O Hf O O O Hf O O Hf O O O O Al Al O Al O O Al O O O O O Ca Al Ca Al O O", "tags": "1010111001001001011010101001001001000011101110100000010011100111011000101121211111112112222112121211112112212112222211111121211111112111122111111111111111111111111", "positions_angstrom": [[3.617, 1.432, 10.229], [4.858, 1.587, 7.768], [4.986, 6.882, 9.609], [4.294, 5.002, 6.846], [0.522, 2.286, 11.636], [3.593, 2.161, 11.727], [3.537, 8.501, 13.382], [9.667, 4.363, 6.25], [8.791, 8.791, 8.394], [2.075, 2.784, 11.9], [9.619, 6.216, 7.914], [8.195, 3.984, 6.871], [4.215, 5.976, 10.689], [8.882, 0.385, 5.299], [7.023, 5.058, 6.515], [10.374, 2.946, 10.242], [2.601, 3.229, 6.034], [6.788, 8.488, 12.55], [7.848, 2.451, 10.853], [2.325, 1.642, 6.135], [1.198, 5.623, 14.454], [7.65, 1.052, 6.145], [4.085, 1.388, 13.104], [9.894, 7.629, 8.65], [4.316, 9.195, 12.136], [5.708, 5.776, 7.103], [1.197, 8.036, 6.374], [0.667, 5.694, 11.909], [0.794, 8.129, 7.972], [0.125, 5.529, 6.82], [5.791, 8.136, 10.212], [8.999, 10.402, 8.4], [2.305, 1.253, 7.738], [3.137, 5.088, 12.907], [0.942, 1.291, 5.393], [7.701, 0.554, 7.697], [5.988, 5.991, 8.691], [3.509, 1.893, 8.645], [6.436, 0.088, 10.965], [9.102, 7.307, 12.513], [4.453, 4.996, 11.954], [0.524, 9.231, 5.522], [5.803, 9.15, 11.461], [4.997, 1.434, 14.586], [9.942, 2.605, 12.865], [8.339, 3.732, 8.468], [1.804, 6.018, 13.014], [3.242, 3.494, 8.655], [4.696, 9.592, 7.211], [5.389, 7.23, 6.441], [7.774, 2.646, 6.092], [4.857, 0.524, 6.51], [4.173, 8.086, 7.119], [8.813, 4.976, 10.914], [3.883, 7.493, 8.613], [3.593, 0.827, 5.526], [8.871, 3.56, 10.031], [8.553, 9.063, 17.054], [9.737, 6.312, 11.426], [1.544, 5.079, 7.48], [6.196, 0.616, 5.612], [8.503, 0.204, 12.486], [4.624, 3.433, 11.57], [10.053, 7.297, 10.19], [0.556, 6.672, 5.754], [8.981, 0.347, 9.931], [2.34, 7.545, 12.86], [10.387, 0.167, 5.879], [2.803, 8.039, 6.258], [2.924, 4.26, 7.25], [7.915, 0.783, 11.057], [10.269, 0.291, 7.49], [5.04, 2.789, 20.385], [8.535, 1.07, 20.844], [6.079, 4.563, 21.877], [2.8, 9.737, 17.1], [1.804, 6.309, 22.854], [5.052, 6.321, 20.108], [6.533, 6.332, 16.128], [5.556, 6.07, 17.919], [8.815, 8.02, 18.846], [1.27, 10.129, 15.703], [2.934, 9.448, 14.545], [8.419, 8.008, 20.884], [9.49, 1.061, 22.632], [5.596, 4.074, 17.59], [0.77, 0.975, 19.888], [6.078, 1.062, 21.884], [8.276, 2.81, 22.978], [3.134, 8.061, 22.815], [6.967, 6.315, 21.259], [3.987, 2.25, 15.627], [3.256, 4.427, 19.02], [1.805, 9.806, 22.857], [3.943, 8.076, 20.922], [6.968, 2.812, 21.259], [1.455, 2.747, 19.23], [8.274, 6.305, 22.974], [7.404, 6.364, 19.033], [2.546, 7.995, 19.259], [7.59, 9.891, 19.203], [5.707, 8.694, 17.542], [9.491, 4.561, 22.619], [5.767, 1.507, 17.732], [4.067, 2.654, 17.69], [3.13, 1.059, 22.805], [0.053, 2.803, 21.916], [10.344, 9.22, 19.226], [6.968, 9.813, 21.262], [8.513, 4.754, 20.899], [2.675, 6.223, 21.02], [8.273, 9.807, 22.985], [0.052, 6.308, 21.918], [0.052, 9.807, 21.927], [6.077, 8.063, 21.886], [0.765, 4.556, 23.692], [4.056, 4.521, 20.982], [4.094, 1.04, 20.987], [4.216, 8.632, 16.251], [9.212, 4.557, 19.008], [6.562, 6.812, 14.033], [8.248, 4.18, 17.13], [9.49, 8.061, 22.628], [1.769, 6.053, 18.938], [3.132, 4.563, 22.804], [3.939, 6.833, 17.104], [3.23, 1.229, 19.052], [2.613, 9.831, 20.982], [2.085, 2.784, 17.315], [6.368, 2.175, 14.284], [6.795, 10.333, 17.165], [5.022, 9.779, 20.407], [0.764, 1.061, 23.701], [9.443, 0.713, 18.871], [0.88, 1.242, 14.643], [5.39, 10.47, 15.43], [7.859, 8.248, 14.655], [1.804, 2.808, 22.852], [0.763, 8.055, 23.699], [9.986, 2.719, 18.659], [1.788, 9.926, 18.952], [1.462, 5.515, 17.097], [0.688, 4.55, 19.786], [2.615, 2.84, 21.032], [9.878, 9.656, 14.267], [8.081, 5.424, 15.95], [8.506, 8.913, 13.116], [0.589, 0.683, 11.817], [0.663, 6.427, 15.912], [5.798, 5.473, 12.687], [9.403, 6.544, 16.073], [7.103, 2.824, 17.696], [0.649, 8.193, 15.911], [0.487, 0.266, 17.406], [7.516, 3.166, 19.371], [7.853, 5.256, 14.251], [10.124, 6.498, 18.783], [7.52, 3.507, 13.004], [10.183, 0.767, 13.36], [1.832, 3.222, 15.128], [9.323, 8.351, 15.636], [4.642, 7.671, 14.327], [8.188, 1.345, 17.325]]}, "structure_after_r2SCAN": {"cell_angstrom": [10.5, 10.5, 29.0], "elements": "O O Si O Si Si Si O O O O Si O O O O O O O Si O Si O Si O Si Si O O Si O Si O O O O O Si O O Si O Si Si O O Si O O O O Si Si O O O Si O Si O O O O O O O O Si O Si Si O O O O O Hf O O Hf Hf Hf O O Hf O O O O O Hf O O Hf Hf Hf Hf O O O O O Hf O Hf O O O Hf O O O O O O O Hf Hf Hf Hf Hf O Hf Hf O O O O O O Hf O O Hf O O O Hf O O Hf O O O O Al Al O Al O O Al O O O O O Ca Al Ca Al O O", "tags": "1010111001001001011010101001001001000011101110100000010011100111011000101121211111112112222112121211112112212112222211111121211111112111122111111111111111111111111", "positions_angstrom": [[3.635, 1.453, 10.221], [4.858, 1.587, 7.768], [5.018, 6.934, 9.594], [4.294, 5.002, 6.846], [0.553, 2.423, 11.533], [3.607, 2.268, 11.667], [3.569, 8.656, 13.243], [9.667, 4.363, 6.25], [8.791, 8.791, 8.394], [2.099, 2.914, 11.796], [9.619, 6.216, 7.914], [8.195, 3.984, 6.871], [4.246, 6.095, 10.715], [8.882, 0.385, 5.299], [7.023, 5.058, 6.515], [10.408, 3.079, 10.145], [2.601, 3.229, 6.034], [6.829, 8.636, 12.408], [7.868, 2.559, 10.811], [2.325, 1.642, 6.135], [1.241, 5.878, 14.413], [7.65, 1.052, 6.145], [4.108, 1.526, 13.045], [9.894, 7.629, 8.65], [4.335, 9.34, 11.983], [5.708, 5.776, 7.103], [1.197, 8.036, 6.374], [0.677, 5.771, 11.903], [0.794, 8.129, 7.972], [0.125, 5.529, 6.82], [5.833, 8.224, 10.105], [8.999, 10.402, 8.4], [2.305, 1.253, 7.738], [3.142, 5.172, 12.895], [0.942, 1.291, 5.393], [7.701, 0.554, 7.697], [5.988, 5.991, 8.691], [3.509, 1.893, 8.645], [6.439, 0.219, 10.846], [9.099, 7.438, 12.455], [4.471, 5.079, 11.95], [0.524, 9.231, 5.522], [5.825, 9.276, 11.327], [5.027, 1.671, 14.493], [9.964, 2.763, 12.74], [8.339, 3.732, 8.468], [1.844, 6.162, 12.954], [3.242, 3.494, 8.655], [4.696, 9.592, 7.211], [5.389, 7.23, 6.441], [7.774, 2.646, 6.092], [4.857, 0.524, 6.51], [4.173, 8.086, 7.119], [8.82, 5.07, 10.896], [3.883, 7.493, 8.613], [3.593, 0.827, 5.526], [8.89, 3.653, 10.011], [8.593, 9.407, 16.907], [9.751, 6.396, 11.424], [1.544, 5.079, 7.48], [6.196, 0.616, 5.612], [8.495, 0.362, 12.427], [4.627, 3.541, 11.481], [10.111, 7.345, 10.18], [0.556, 6.672, 5.754], [8.993, 0.411, 9.906], [2.403, 7.665, 12.706], [10.387, 0.167, 5.879], [2.803, 8.039, 6.258], [2.924, 4.26, 7.25], [7.913, 0.904, 10.993], [10.269, 0.291, 7.49], [5.086, 3.187, 20.214], [8.569, 1.45, 20.681], [6.114, 4.964, 21.718], [2.879, 10.07, 16.941], [1.839, 6.71, 22.695], [5.097, 6.718, 19.945], [6.575, 6.586, 15.955], [5.604, 6.472, 17.771], [8.872, 8.399, 18.706], [1.327, 10.384, 15.582], [2.941, 9.613, 14.38], [8.446, 8.411, 20.729], [9.524, 1.462, 22.473], [5.646, 4.449, 17.469], [0.826, 1.373, 19.727], [6.112, 1.464, 21.726], [8.31, 3.212, 22.82], [3.168, 8.462, 22.656], [7.002, 6.716, 21.1], [4.042, 2.548, 15.495], [3.269, 4.802, 18.894], [1.839, 10.208, 22.699], [3.983, 8.482, 20.774], [7.002, 3.213, 21.1], [1.508, 3.157, 19.077], [8.308, 6.706, 22.815], [7.471, 6.726, 18.879], [2.602, 8.393, 19.103], [7.608, 10.26, 19.048], [5.797, 8.912, 17.36], [9.526, 4.962, 22.46], [5.812, 1.857, 17.589], [4.124, 3.022, 17.55], [3.164, 1.46, 22.646], [0.087, 3.204, 21.757], [10.385, 9.616, 19.082], [7.002, 10.214, 21.103], [8.54, 5.138, 20.746], [2.718, 6.626, 20.87], [8.307, 10.208, 22.826], [0.086, 6.709, 21.759], [0.086, 10.208, 21.768], [6.111, 8.464, 21.727], [0.799, 4.957, 23.533], [4.096, 4.912, 20.833], [4.134, 1.444, 20.842], [4.262, 8.916, 16.095], [9.257, 4.934, 18.864], [6.622, 7.002, 13.896], [8.313, 4.478, 16.987], [9.524, 8.462, 22.469], [1.792, 6.448, 18.838], [3.166, 4.964, 22.645], [3.951, 7.137, 16.938], [3.284, 1.613, 18.899], [2.66, 10.23, 20.829], [2.143, 3.151, 17.163], [6.4, 2.388, 14.163], [6.824, 10.652, 17.081], [5.066, 10.18, 20.239], [0.799, 1.462, 23.542], [9.504, 1.11, 18.72], [0.927, 1.464, 14.487], [5.402, 10.731, 15.337], [7.882, 8.478, 14.547], [1.838, 3.209, 22.693], [0.798, 8.456, 23.54], [10.049, 3.104, 18.491], [1.842, 10.319, 18.797], [1.469, 5.811, 17.04], [0.706, 4.933, 19.685], [2.666, 3.224, 20.886], [9.936, 9.839, 14.139], [8.134, 5.707, 15.82], [8.536, 9.084, 13.012], [0.596, 0.823, 11.702], [0.697, 6.714, 15.846], [5.815, 5.542, 12.687], [9.437, 6.836, 15.972], [7.141, 3.168, 17.553], [0.682, 8.474, 15.856], [0.552, 0.611, 17.248], [7.576, 3.525, 19.219], [7.958, 5.48, 14.129], [10.18, 6.895, 18.671], [7.613, 3.689, 12.954], [10.212, 0.938, 13.252], [1.879, 3.465, 14.994], [9.352, 8.63, 15.525], [4.699, 7.88, 14.186], [8.22, 1.678, 17.178]]}, "run_times": ["melt and quench of 2 cells with the learned potential PET-MAD, 64 runs (163 atoms): 1,989 to 5,285 s each on 4 vCPUs (AMD EPYC, Intel Xeon).", "r²SCAN relaxation, 127 runs (163 atoms): 100 to 832 s each on 16 vCPUs (AMD EPYC, Intel Xeon).", "HSE06 single point, 4 runs (163 atoms): 403 to 799 s each on 16 vCPUs (AMD EPYC, Intel Xeon)."]}